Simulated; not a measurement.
{"formula": "Pd4AgB", "space_group": "Immm", "property": "electric field gradients and quadrupole couplings", "method": {"name": "r²SCAN", "program": "our DFT code", "known_error": "In our tests on 74 crystals, 83 quadrupole couplings of various elements lay typically 10% from the measured ones, and within 25% four times in five, though small ones can be far off."}, "notes": ["The gradients are for atoms at rest. Vzz is the tensor's principal value of largest size. A coupling is the size of eQVzz/h, for the isotope's tabulated quadrupole moment Q (Stone, IAEA, INDC(NDS)-0833, 2021). A site's number counts its element's sites in the structure's order."], "caution": "Some of these results are doubtful; see the notes after them.", "structure": {"cell": {"a": 4.842, "b": 5.559, "c": 12.624}, "sites": [["Pd", "4g", 0, 0.2567, 0], ["Pd", "4i", 0, 0, 0.1904], ["Pd", "8l", 0, 0.2486, 0.386], ["Ag", "4j", 0.5, 0, 0.3065], ["B", "4e", 0.3124, 0, 0]], "relaxed_in": "r²SCAN", "starting_structure": "a calculated one from the Alexandria database"}, "values": {"sites": {"Pd1": {"Vzz_1e21_V_per_m2": -3.45, "asymmetry": 0.25, "isotope": "105Pd", "quadrupole_coupling_size_MHz": 55.1, "highest_NQR_line_MHz": 16.3}, "Pd2": {"Vzz_1e21_V_per_m2": 1.97, "asymmetry": 0.23, "isotope": "105Pd", "quadrupole_coupling_size_MHz": 31.4, "highest_NQR_line_MHz": 9.34}, "Pd3": {"Vzz_1e21_V_per_m2": 4.0, "asymmetry": 0.36, "isotope": "105Pd", "quadrupole_coupling_size_MHz": 63.8, "highest_NQR_line_MHz": 18.7}, "Ag": {"Vzz_1e21_V_per_m2": 1.65, "asymmetry": 0.05}, "B": {"Vzz_1e21_V_per_m2": 0.5, "asymmetry": 0.13, "Vzz_axis": "along c", "isotope": "11B", "quadrupole_coupling_size_MHz": 0.487, "highest_NQR_line_MHz": 0.244}}}, "ground_state": {"method": "r²SCAN", "program": "our DFT code", "energy_above_hull_meV_per_atom": 79, "magnetic_order": "none"}, "notes_on_the_results": {"notes": ["By Löwdin's projections, B's p orbital along the axis of Vzz holds 0.79 electrons, and the two across it 0.83 each on average. These counts move charge from anions to cations, so they compare only between sites with like neighbours, and to about 0.03 electron. In our tests an imbalance of under 0.2 electron followed the gradient poorly.", "The gradient at Pd1, Pd2 and Pd3 is what is left of large parts that cancel. In our repeats of gradients over 0.3 × 10²¹ V/m² that passed our other checks, our DFT code's and VASP's sizes differed by over a quarter at 3 of 36 sites of Pd and 12 of 55 of Pt.", "At Pd1, Pd2, Pd3 and Ag, a coarser mesh of k-points may change the gradient by up to a quarter, or by 0.04 × 10²¹ V/m² where it is small."]}, "run_times": {"this_property": ["Our DFT code, r²SCAN single point with electric field gradients (12 atoms, 1,125 k-points): 16 s on 16 vCPUs (Intel Xeon).", "Our DFT code, r²SCAN single point with electric field gradients (12 atoms, 480 k-points): 28 s on 4 vCPUs (Intel Xeon).", "Our DFT code, r²SCAN single point (12 atoms, 480 k-points): 40 s on 4 vCPUs (Intel Xeon).", "Together these used 8.8 vCPU-minutes."]}}